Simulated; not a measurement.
{"material": "amorphous Ga₀.₆Y₀.₄O₀.₉₁N₀.₃₉ on InGaAs₂", "family": "amorphous insulators on silicon, germanium and other cubic channels", "design": {"channel": "InGaAs2", "host": "Ga", "guest": "Y", "share": 0.4, "nitrogen": 0.3}, "what": "one periodic stack of amorphous Ga₀.₆Y₀.₄O₀.₉₁N₀.₃₉ and InGaAs₂(001), with two interfaces", "formula": "Ga66In24Y28As40N30O72", "method": "A stack is periodic, with two abrupt interfaces on InGaAs₂(001), and has no native oxide, interlayer, hydrogen or fixed charge. Both of the channel's faces end in Ga and In. The insulator has just enough extra anions to take the electrons of the faces' cut bonds. The channel is an unstrained, ordered cell of eight atoms, and not a random alloy. The insulator was melted and quenched between the faces by the learned potential PET-MAD, with every mass set to 25 u, under restraints that keep the channel whole, its back bonds free of anions, the anions apart and the film unpolarised. Then r²SCAN relaxed it for up to about eight steps at one k-point, with the channel's inner planes held, and lined up the two sides by the potentials at their atoms. The insulator's edges are medians over 6 cells of the glass alone, which PET-MAD quenched and r²SCAN relaxed. They are from PBE0 with 1/ε∞ of exact exchange, in one snapshot of PET-MAD's zero-point and 300 K vibrations. The channel's edges are HSE06's at r²SCAN's lattice, with the valence edge raised as spin–orbit coupling raises r²SCAN's. The code is our DFT code, but for the channel's lattice and spin–orbit shift and the glass's ε∞, which are VASP's.", "check_against_measurements": {"summary": "This method failed its check, against internal photoemission from one group on 12 channels and photoemission from seven groups on silicon. Between channels, a change in the insulator's conduction edge over the channel's valence edge was 0.68 eV off (root mean square), where 0.5 was allowed and predicting no change gives 0.70. A change of insulator was 0.69 eV off for electrons, against 0.64, and 0.87 for holes, against 0.92. Without silica, both were about twice as far off as predicting no change. Against internal photoemission, the conduction edges of insulators other than silica lay 0.5 eV too low on silicon, on average, and 0.5 eV too high on germanium. Barriers for holes were 0.7 eV too high on average, and Al₂O₃'s and HfO₂'s on silicon 0.9 to 2.3 eV too high. Nine of the alloy channels weren't compared, SiGe among them. The channel's gap, which the barrier for electrons subtracts, is unchecked, as are the density, the permittivity and the bonds.", "properties": {}}, "caveats": ["The potential feels no long-range field, and it sets where the ions near the interface end up, and so the interface's dipole. Melting eight pairs again in r²SCAN moved their mean barriers by up to 0.7 eV, and the standard errors leave that out.", "A stack has a gap if r²SCAN gives it over 0.3 eV at its one k-point. The others are averaged in, and the mean is unsound if they are the majority.", "By our own rule, a cell is partly crystallised if its cations' strongest Bragg peak is over half a perfect crystal's. Glassy ones have 0.15 to 0.4 of it, and some lie between.", "The hybrid's gaps of these glasses can miss those of real films by about 2 eV either way. Silica's is 9.9 eV against a measured 8.9 (Afanas'ev and Stesmans, 2000)."], "this_stack": {"electron_barrier_ev": 1.654, "hole_barrier_ev": 1.643, "r2scan_gap_at_one_k_point_ev": 1.347}, "mean_of_all_stacks": {"electron_barrier_ev": 1.586, "hole_barrier_ev": 1.712, "percent_with_a_gap": 90.0}, "partly_crystallised": false, "strongest_bragg_peak_of_the_cations": 0.153, "mean_atom_of_the_channel_faces": {"bonds_to_insulator_anions": 1.938, "bonds_to_insulator_cations": 0.312, "bonds_along_the_face": 0.0, "share_with_under_four_bonds": 0.188}, "largest_force_left_ev_angstrom": 0.069, "quench_ps": 13.8, "structure_from_learned_potential": {"lattice_angstrom": [[11.782, 0.0, 0.0], [0.0, 11.782, 0.0], [0.0, 0.0, 34.89]], "sites_fractional": [["Ga", 0.9741, 0.9527, 0.4048], ["In", 0.3015, 0.3259, 0.4188], ["Ga", 0.9777, 0.5226, 0.4243], ["In", 0.2217, 0.6894, 0.4293], ["Ga", 0.4979, 0.0076, 0.4132], ["In", 0.7224, 0.2236, 0.4301], ["Ga", 0.515, 0.5087, 0.4279], ["In", 0.7357, 0.7565, 0.4311], ["As", 0.1043, 0.3808, 0.3863], ["As", 0.3734, 0.1413, 0.3799], ["As", 0.1352, 0.8569, 0.3799], ["As", 0.389, 0.6258, 0.3828], ["As", 0.6189, 0.3698, 0.3839], ["As", 0.8793, 0.125, 0.3836], ["As", 0.6109, 0.8689, 0.379], ["As", 0.8642, 0.635, 0.3793], ["Ga", 0.0016, 0.2503, 0.3397], ["In", 0.2485, 0.0011, 0.3376], ["Ga", 0.9976, 0.7451, 0.3383], ["In", 0.2476, 0.5013, 0.3394], ["Ga", 0.5028, 0.2526, 0.3381], ["In", 0.7471, 0.9983, 0.3377], ["Ga", 0.4949, 0.7487, 0.3372], ["In", 0.7469, 0.4961, 0.3385], ["As", 0.1151, 0.125, 0.2955], ["As", 0.385, 0.375, 0.2955], ["As", 0.1151, 0.625, 0.2955], ["As", 0.385, 0.875, 0.2955], ["As", 0.6151, 0.125, 0.2955], ["As", 0.885, 0.375, 0.2955], ["As", 0.6151, 0.625, 0.2955], ["As", 0.885, 0.875, 0.2955], ["Ga", 0.0, 0.0, 0.2533], ["In", 0.25, 0.25, 0.2533], ["Ga", 0.0, 0.5, 0.2533], ["In", 0.25, 0.75, 0.2533], ["Ga", 0.5, 0.0, 0.2533], ["In", 0.75, 0.25, 0.2533], ["Ga", 0.5, 0.5, 0.2533], ["In", 0.75, 0.75, 0.2533], ["As", 0.1151, 0.375, 0.211], ["As", 0.385, 0.125, 0.211], ["As", 0.1151, 0.875, 0.211], ["As", 0.385, 0.625, 0.211], ["As", 0.6151, 0.375, 0.211], ["As", 0.885, 0.125, 0.211], ["As", 0.6151, 0.875, 0.211], ["As", 0.885, 0.625, 0.211], ["Ga", 0.0, 0.25, 0.1688], ["In", 0.25, 0.0, 0.1688], ["Ga", 0.0, 0.75, 0.1688], ["In", 0.25, 0.5, 0.1688], ["Ga", 0.5, 0.25, 0.1688], ["In", 0.75, 0.0, 0.1688], ["Ga", 0.5, 0.75, 0.1688], ["In", 0.75, 0.5, 0.1688], ["As", 0.1151, 0.125, 0.1266], ["As", 0.385, 0.375, 0.1266], ["As", 0.1151, 0.625, 0.1266], ["As", 0.385, 0.875, 0.1266], ["As", 0.6151, 0.125, 0.1266], ["As", 0.885, 0.375, 0.1266], ["As", 0.6151, 0.625, 0.1266], ["As", 0.885, 0.875, 0.1266], ["Ga", 0.0086, 0.9951, 0.0834], ["In", 0.255, 0.2451, 0.0812], ["Ga", 0.0094, 0.4894, 0.084], ["In", 0.2546, 0.7474, 0.0829], ["Ga", 0.4981, 0.0017, 0.0853], ["In", 0.7526, 0.2497, 0.0831], ["Ga", 0.5022, 0.4954, 0.0846], ["In", 0.7623, 0.7386, 0.0848], ["As", 0.1314, 0.3811, 0.0355], ["As", 0.3872, 0.1124, 0.0369], ["As", 0.1226, 0.8724, 0.0378], ["As", 0.4001, 0.6244, 0.0412], ["As", 0.6207, 0.3813, 0.0404], ["As", 0.8946, 0.1225, 0.0406], ["As", 0.6233, 0.8739, 0.0493], ["As", 0.8903, 0.6031, 0.0409], ["Ga", 0.9968, 0.2587, 0.9988], ["In", 0.2886, 0.9503, 0.9908], ["Ga", 0.0201, 0.716, 0.0022], ["In", 0.2576, 0.543, 0.9905], ["Ga", 0.5275, 0.2339, 0.0015], ["In", 0.7406, 0.0025, 0.005], ["Ga", 0.5299, 0.753, 0.002], ["In", 0.733, 0.5206, 0.9931], ["Ga", 0.5732, 0.9228, 0.7768], ["Ga", 0.1229, 0.665, 0.8419], ["O", 0.7789, 0.449, 0.8378], ["Ga", 0.262, 0.3611, 0.5912], ["Ga", 0.0946, 0.8569, 0.6148], ["Ga", 0.3088, 0.9146, 0.5899], ["Y", 0.4824, 0.7221, 0.7341], ["Ga", 0.5196, 0.8972, 0.9316], ["O", 0.8553, 0.4469, 0.742], ["Ga", 0.5162, 0.076, 0.4864], ["Y", 0.6044, 0.4742, 0.8278], ["Ga", 0.4797, 0.5033, 0.5993], ["Y", 0.8468, 0.6178, 0.8643], ["O", 0.0754, 0.1035, 0.5334], ["O", 0.9293, 0.2672, 0.854], ["O", 0.182, 0.4532, 0.739], ["Y", 0.7547, 0.3115, 0.717], ["N", 0.2153, 0.9525, 0.6317], ["Ga", 0.0731, 0.4704, 0.5502], ["O", 0.2505, 0.357, 0.5361], ["O", 0.8001, 0.6249, 0.673], ["O", 0.063, 0.0393, 0.8036], ["Ga", 0.0357, 0.8162, 0.7021], ["Y", 0.3181, 0.7361, 0.9241], ["Ga", 0.5496, 0.7346, 0.8541], ["O", 0.0723, 0.829, 0.503], ["Y", 0.306, 0.0512, 0.8951], ["N", 0.488, 0.7715, 0.9001], ["Y", 0.3818, 0.1907, 0.6412], ["Ga", 0.9767, 0.2002, 0.5649], ["N", 0.4225, 0.8385, 0.9725], ["O", 0.8389, 0.1076, 0.5663], ["Ga", 0.7586, 0.812, 0.7879], ["Y", 0.3435, 0.5019, 0.5107], ["O", 0.1314, 0.439, 0.5988], ["Y", 0.0827, 0.5312, 0.9181], ["Ga", 0.2725, 0.9077, 0.6813], ["Ga", 0.6411, 0.2076, 0.7819], ["Y", 0.5799, 0.2905, 0.5429], ["O", 0.4224, 0.897, 0.7615], ["O", 0.57, 0.3085, 0.7423], ["O", 0.3041, 0.7091, 0.4862], ["Y", 0.2225, 0.9239, 0.7822], ["N", 0.7529, 0.229, 0.4912], ["N", 0.6951, 0.933, 0.9472], ["N", 0.4169, 0.5424, 0.6979], ["Ga", 0.1884, 0.7317, 0.5234], ["O", 0.4863, 0.446, 0.5488], ["Y", 0.8999, 0.3682, 0.8], ["Y", 0.2655, 0.1673, 0.5349], ["Ga", 0.8551, 0.3508, 0.4988], ["Y", 0.3769, 0.2447, 0.8064], ["O", 0.7381, 0.854, 0.5663], ["O", 0.2287, 0.6154, 0.8779], ["Y", 0.3364, 0.4615, 0.8782], ["Ga", 0.0134, 0.957, 0.5285], ["N", 0.664, 0.8249, 0.7441], ["O", 0.4458, 0.199, 0.5095], ["O", 0.236, 0.9384, 0.8485], ["Ga", 0.1119, 0.2311, 0.9217], ["Y", 0.1677, 0.2445, 0.7339], ["Ga", 0.4139, 0.0548, 0.7373], ["O", 0.8063, 0.7847, 0.8966], ["O", 0.0296, 0.1359, 0.719], ["Ga", 0.7188, 0.5123, 0.6454], ["Ga", 0.8356, 0.9555, 0.5905], ["O", 0.8637, 0.9628, 0.508], ["N", 0.7949, 0.2111, 0.7714], ["O", 0.3681, 0.2188, 0.867], ["O", 0.9704, 0.953, 0.8825], ["O", 0.7462, 0.4555, 0.5253], ["N", 0.7864, 0.4002, 0.6129], ["Y", 0.959, 0.0818, 0.6657], ["Ga", 0.4952, 0.9059, 0.6618], ["Ga", 0.7447, 0.5636, 0.484], ["Y", 0.5829, 0.7511, 0.5923], ["N", 0.6533, 0.6787, 0.9716], ["Y", 0.5697, 0.5675, 0.9228], ["N", 0.296, 0.1224, 0.7638], ["Ga", 0.5333, 0.4536, 0.722], ["N", 0.9764, 0.2655, 0.9472], ["Y", 0.5382, 0.2375, 0.888], ["Ga", 0.9923, 0.6696, 0.7811], ["Ga", 0.7733, 0.0909, 0.5175], ["O", 0.3602, 0.0089, 0.5497], ["O", 0.5638, 0.2729, 0.8229], ["Y", 0.7846, 0.819, 0.683], ["O", 0.6196, 0.5726, 0.6099], ["O", 0.6505, 0.1513, 0.9826], ["O", 0.862, 0.4574, 0.4586], ["O", 0.0246, 0.6937, 0.8833], ["O", 0.1062, 0.7723, 0.8027], ["Ga", 0.3199, 0.4364, 0.6725], ["N", 0.1368, 0.1453, 0.8767], ["O", 0.2828, 0.2888, 0.684], ["Ga", 0.3866, 0.5582, 0.7936], ["O", 0.4369, 0.9607, 0.4616], ["N", 0.1781, 0.8579, 0.7213], ["Ga", 0.0917, 0.0024, 0.8544], ["O", 0.4575, 0.6133, 0.8369], ["O", 0.2065, 0.8064, 0.5701], ["O", 0.6573, 0.6201, 0.8671], ["O", 0.24, 0.1501, 0.9491], ["O", 0.8498, 0.697, 0.8034], ["O", 0.552, 0.0782, 0.7707], ["O", 0.2611, 0.2013, 0.5944], ["Ga", 0.7636, 0.8308, 0.5135], ["O", 0.2236, 0.5781, 0.6616], ["O", 0.6589, 0.8635, 0.4759], ["O", 0.9157, 0.495, 0.9046], ["O", 0.5209, 0.7461, 0.5364], ["O", 0.8449, 0.2224, 0.6736], ["Ga", 0.8455, 0.4612, 0.5689], ["N", 0.0689, 0.6277, 0.4506], ["O", 0.2129, 0.9028, 0.9324], ["O", 0.7035, 0.4401, 0.9401], ["N", 0.0173, 0.7673, 0.6495], ["O", 0.4655, 0.2878, 0.9545], ["O", 0.9158, 0.926, 0.7143], ["N", 0.2109, 0.3767, 0.9227], ["O", 0.9598, 0.5683, 0.5726], ["Y", 0.8386, 0.3276, 0.9061], ["O", 0.4122, 0.6477, 0.6052], ["O", 0.6504, 0.441, 0.6864], ["Y", 0.918, 0.0556, 0.7651], ["O", 0.719, 0.1608, 0.8966], ["Y", 0.2011, 0.63, 0.7243], ["N", 0.6117, 0.61, 0.4559], ["O", 0.906, 0.8537, 0.4363], ["O", 0.6207, 0.8446, 0.8233], ["Ga", 0.1587, 0.4412, 0.7927], ["O", 0.38, 0.5617, 0.9387], ["N", 0.4162, 0.0319, 0.6833], ["O", 0.9879, 0.9191, 0.5792], ["N", 0.498, 0.0501, 0.9123], ["O", 0.9705, 0.4548, 0.6679], ["O", 0.6259, 0.8281, 0.6526], ["Y", 0.0328, 0.8299, 0.9238], ["N", 0.9996, 0.6685, 0.7271], ["Y", 0.7917, 0.9537, 0.8704], ["Ga", 0.0692, 0.2197, 0.8363], ["N", 0.3872, 0.4385, 0.4527], ["N", 0.0471, 0.5459, 0.813], ["O", 0.6145, 0.0532, 0.5293], ["N", 0.3873, 0.3941, 0.6235], ["O", 0.5202, 0.1788, 0.592], ["Ga", 0.7598, 0.784, 0.9487], ["O", 0.174, 0.5759, 0.5305], ["O", 0.8191, 0.9461, 0.8079], ["Ga", 0.9051, 0.5513, 0.707], ["O", 0.5356, 0.5431, 0.7677], ["Ga", 0.3147, 0.2864, 0.9486], ["O", 0.5177, 0.4232, 0.8822], ["Ga", 0.9051, 0.329, 0.6397], ["Ga", 0.3717, 0.6515, 0.6557], ["Y", 0.4942, 0.7763, 0.4804], ["O", 0.3287, 0.6766, 0.7669], ["Ga", 0.5065, 0.0393, 0.5698], ["O", 0.4719, 0.9183, 0.6045], ["Ga", 0.643, 0.0804, 0.9351], ["N", 0.3142, 0.4286, 0.812], ["N", 0.9613, 0.3483, 0.5399], ["Y", 0.0499, 0.5826, 0.6312], ["N", 0.0898, 0.296, 0.7916], ["O", 0.9968, 0.2146, 0.6169], ["Ga", 0.9728, 0.741, 0.4698], ["N", 0.3921, 0.7903, 0.6798], ["N", 0.1286, 0.6556, 0.9651], ["N", 0.8283, 0.7009, 0.4896], ["O", 0.8293, 0.964, 0.6416], ["O", 0.5937, 0.106, 0.4412], ["O", 0.9111, 0.7935, 0.9694]]}, "structure_after_r2scan": {"lattice_angstrom": [[11.782, 0.0, 0.0], [0.0, 11.782, 0.0], [0.0, 0.0, 34.89]], "sites_fractional": [["Ga", 0.9724, 0.9554, 0.4053], ["In", 0.3031, 0.3257, 0.42], ["Ga", 0.9762, 0.5235, 0.4247], ["In", 0.219, 0.6914, 0.4297], ["Ga", 0.4962, 0.0088, 0.4128], ["In", 0.7191, 0.2244, 0.4305], ["Ga", 0.5123, 0.5121, 0.4283], ["In", 0.732, 0.7597, 0.4315], ["As", 0.104, 0.3792, 0.3875], ["As", 0.3727, 0.1434, 0.3796], ["As", 0.1324, 0.8577, 0.3801], ["As", 0.3867, 0.628, 0.3828], ["As", 0.616, 0.371, 0.3844], ["As", 0.8786, 0.1276, 0.384], ["As", 0.609, 0.8694, 0.3789], ["As", 0.8633, 0.637, 0.3796], ["Ga", 0.0016, 0.2508, 0.3397], ["In", 0.2485, 0.0011, 0.3379], ["Ga", 0.9964, 0.745, 0.3383], ["In", 0.2463, 0.4998, 0.3401], ["Ga", 0.5033, 0.2533, 0.3381], ["In", 0.7474, 0.9989, 0.3382], ["Ga", 0.4939, 0.7482, 0.3369], ["In", 0.7467, 0.496, 0.3391], ["As", 0.1151, 0.125, 0.2955], ["As", 0.385, 0.375, 0.2955], ["As", 0.1151, 0.625, 0.2955], ["As", 0.385, 0.875, 0.2955], ["As", 0.6151, 0.125, 0.2955], ["As", 0.885, 0.375, 0.2955], ["As", 0.6151, 0.625, 0.2955], ["As", 0.885, 0.875, 0.2955], ["Ga", 0.0, 0.0, 0.2533], ["In", 0.25, 0.25, 0.2533], ["Ga", 0.0, 0.5, 0.2533], ["In", 0.25, 0.75, 0.2533], ["Ga", 0.5, 0.0, 0.2533], ["In", 0.75, 0.25, 0.2533], ["Ga", 0.5, 0.5, 0.2533], ["In", 0.75, 0.75, 0.2533], ["As", 0.1151, 0.375, 0.211], ["As", 0.385, 0.125, 0.211], ["As", 0.1151, 0.875, 0.211], ["As", 0.385, 0.625, 0.211], ["As", 0.6151, 0.375, 0.211], ["As", 0.885, 0.125, 0.211], ["As", 0.6151, 0.875, 0.211], ["As", 0.885, 0.625, 0.211], ["Ga", 0.0, 0.25, 0.1688], ["In", 0.25, 0.0, 0.1688], ["Ga", 0.0, 0.75, 0.1688], ["In", 0.25, 0.5, 0.1688], ["Ga", 0.5, 0.25, 0.1688], ["In", 0.75, 0.0, 0.1688], ["Ga", 0.5, 0.75, 0.1688], ["In", 0.75, 0.5, 0.1688], ["As", 0.1151, 0.125, 0.1266], ["As", 0.385, 0.375, 0.1266], ["As", 0.1151, 0.625, 0.1266], ["As", 0.385, 0.875, 0.1266], ["As", 0.6151, 0.125, 0.1266], ["As", 0.885, 0.375, 0.1266], ["As", 0.6151, 0.625, 0.1266], ["As", 0.885, 0.875, 0.1266], ["Ga", 0.0071, 0.9962, 0.0832], ["In", 0.2538, 0.2461, 0.0808], ["Ga", 0.0084, 0.4899, 0.0833], ["In", 0.2524, 0.7501, 0.0824], ["Ga", 0.4967, 0.003, 0.0852], ["In", 0.7519, 0.2504, 0.0828], ["Ga", 0.501, 0.4965, 0.0846], ["In", 0.7616, 0.7391, 0.0845], ["As", 0.1307, 0.3826, 0.0349], ["As", 0.3847, 0.1129, 0.0373], ["As", 0.1198, 0.875, 0.0378], ["As", 0.3984, 0.6266, 0.0417], ["As", 0.618, 0.3819, 0.0408], ["As", 0.8926, 0.1228, 0.0402], ["As", 0.6194, 0.8732, 0.05], ["As", 0.8875, 0.6034, 0.0406], ["Ga", 0.9962, 0.2587, 0.9982], ["In", 0.2806, 0.9589, 0.9887], ["Ga", 0.0168, 0.7189, 0.0025], ["In", 0.2568, 0.547, 0.9904], ["Ga", 0.5223, 0.2364, 0.0016], ["In", 0.7337, 0.0045, 0.0059], ["Ga", 0.5231, 0.757, 0.0017], ["In", 0.7275, 0.5228, 0.993], ["Ga", 0.5696, 0.9276, 0.7777], ["Ga", 0.1185, 0.667, 0.842], ["O", 0.777, 0.4492, 0.8406], ["Ga", 0.2582, 0.3648, 0.5911], ["Ga", 0.0897, 0.8594, 0.6145], ["Ga", 0.3034, 0.9184, 0.5896], ["Y", 0.4785, 0.7272, 0.7341], ["Ga", 0.5141, 0.9013, 0.9326], ["O", 0.8498, 0.4542, 0.7437], ["Ga", 0.5107, 0.0772, 0.4859], ["Y", 0.6025, 0.4788, 0.8284], ["Ga", 0.4755, 0.5067, 0.599], ["Y", 0.8436, 0.6202, 0.8654], ["O", 0.0703, 0.1066, 0.5336], ["O", 0.9329, 0.2723, 0.8546], ["O", 0.1787, 0.4579, 0.7388], ["Y", 0.7525, 0.3178, 0.7177], ["N", 0.2105, 0.9546, 0.6318], ["Ga", 0.0684, 0.4729, 0.5507], ["O", 0.2455, 0.3609, 0.5361], ["O", 0.7941, 0.6279, 0.6738], ["O", 0.057, 0.0498, 0.805], ["Ga", 0.0303, 0.8194, 0.7022], ["Y", 0.3118, 0.7408, 0.9235], ["Ga", 0.546, 0.7384, 0.8548], ["O", 0.0676, 0.8326, 0.5029], ["Y", 0.3026, 0.0539, 0.8938], ["N", 0.4854, 0.7745, 0.9012], ["Y", 0.3773, 0.1933, 0.6407], ["Ga", 0.971, 0.203, 0.565], ["N", 0.4149, 0.8435, 0.9732], ["O", 0.8326, 0.1115, 0.5664], ["Ga", 0.7558, 0.8154, 0.7879], ["Y", 0.338, 0.5071, 0.511], ["O", 0.1268, 0.4411, 0.5993], ["Y", 0.0805, 0.5342, 0.9187], ["Ga", 0.2665, 0.9101, 0.6812], ["Ga", 0.6397, 0.2126, 0.7827], ["Y", 0.5704, 0.292, 0.5412], ["O", 0.4187, 0.9014, 0.762], ["O", 0.5659, 0.3158, 0.7448], ["O", 0.2998, 0.7117, 0.4865], ["Y", 0.2223, 0.9237, 0.7823], ["N", 0.7467, 0.2326, 0.4918], ["N", 0.6869, 0.935, 0.949], ["N", 0.4124, 0.5466, 0.6984], ["Ga", 0.183, 0.7348, 0.5235], ["O", 0.4809, 0.4491, 0.5485], ["Y", 0.8995, 0.3738, 0.8011], ["Y", 0.2582, 0.1708, 0.5346], ["Ga", 0.8498, 0.3539, 0.4992], ["Y", 0.3802, 0.2488, 0.8049], ["O", 0.7328, 0.857, 0.5664], ["O", 0.2246, 0.6169, 0.8779], ["Y", 0.3311, 0.4621, 0.8777], ["Ga", 0.0081, 0.9601, 0.5285], ["N", 0.6583, 0.8285, 0.7451], ["O", 0.438, 0.2006, 0.5079], ["O", 0.2305, 0.9367, 0.8484], ["Ga", 0.106, 0.2314, 0.9203], ["Y", 0.1647, 0.2459, 0.7337], ["Ga", 0.4095, 0.0584, 0.7371], ["O", 0.8045, 0.7877, 0.898], ["O", 0.0283, 0.136, 0.7186], ["Ga", 0.7139, 0.5151, 0.6455], ["Ga", 0.83, 0.9593, 0.5904], ["O", 0.8588, 0.9664, 0.5081], ["N", 0.7929, 0.2163, 0.7717], ["O", 0.3664, 0.221, 0.8658], ["O", 0.9628, 0.9555, 0.882], ["O", 0.7426, 0.4597, 0.5254], ["N", 0.7839, 0.4039, 0.6139], ["Y", 0.9534, 0.0837, 0.6657], ["Ga", 0.4893, 0.9091, 0.6614], ["Ga", 0.7428, 0.5664, 0.4839], ["Y", 0.5779, 0.7544, 0.5922], ["N", 0.6476, 0.681, 0.9727], ["Y", 0.5634, 0.5713, 0.9229], ["N", 0.2931, 0.1252, 0.7646], ["Ga", 0.53, 0.4596, 0.7225], ["N", 0.9707, 0.26, 0.9471], ["Y", 0.5348, 0.2417, 0.8882], ["Ga", 0.9876, 0.6715, 0.7813], ["Ga", 0.7674, 0.0939, 0.5177], ["O", 0.3538, 0.0133, 0.5496], ["O", 0.5649, 0.278, 0.8242], ["Y", 0.779, 0.8219, 0.6827], ["O", 0.6157, 0.5757, 0.6099], ["O", 0.6445, 0.1519, 0.9837], ["O", 0.8597, 0.46, 0.4588], ["O", 0.021, 0.696, 0.8836], ["O", 0.1017, 0.774, 0.8028], ["Ga", 0.3161, 0.4397, 0.6725], ["N", 0.1341, 0.1446, 0.8762], ["O", 0.2813, 0.2912, 0.6845], ["Ga", 0.3837, 0.5635, 0.7939], ["O", 0.4334, 0.9612, 0.4609], ["N", 0.1723, 0.863, 0.7218], ["Ga", 0.0869, 0.0014, 0.8548], ["O", 0.4542, 0.6175, 0.8374], ["O", 0.2005, 0.8102, 0.57], ["O", 0.6543, 0.6238, 0.8677], ["O", 0.2372, 0.1476, 0.9498], ["O", 0.8464, 0.701, 0.8048], ["O", 0.5478, 0.0836, 0.7727], ["O", 0.2561, 0.2053, 0.5942], ["Ga", 0.76, 0.8341, 0.5137], ["O", 0.2189, 0.5807, 0.6619], ["O", 0.6545, 0.8664, 0.4765], ["O", 0.9126, 0.4997, 0.907], ["O", 0.5131, 0.7509, 0.5367], ["O", 0.8413, 0.2258, 0.6748], ["Ga", 0.8408, 0.4627, 0.5692], ["N", 0.0664, 0.6293, 0.4512], ["O", 0.2046, 0.905, 0.932], ["O", 0.6986, 0.4438, 0.9402], ["N", 0.0137, 0.77, 0.6497], ["O", 0.4591, 0.2921, 0.9555], ["O", 0.9094, 0.9286, 0.7144], ["N", 0.205, 0.3751, 0.9222], ["O", 0.9546, 0.5704, 0.5732], ["Y", 0.8357, 0.3308, 0.9047], ["O", 0.4085, 0.6509, 0.6055], ["O", 0.6454, 0.4432, 0.6866], ["Y", 0.9145, 0.06, 0.7646], ["O", 0.7149, 0.1639, 0.897], ["Y", 0.1976, 0.6334, 0.7242], ["N", 0.6096, 0.613, 0.456], ["O", 0.9029, 0.8556, 0.436], ["O", 0.6192, 0.8505, 0.8249], ["Ga", 0.156, 0.4432, 0.7922], ["O", 0.3736, 0.5662, 0.9392], ["N", 0.4128, 0.0358, 0.6834], ["O", 0.9824, 0.9232, 0.5793], ["N", 0.4929, 0.0543, 0.9132], ["O", 0.9656, 0.4567, 0.669], ["O", 0.6196, 0.8293, 0.6529], ["Y", 0.0225, 0.8337, 0.9237], ["N", 0.9953, 0.6719, 0.7275], ["Y", 0.7847, 0.9537, 0.8695], ["Ga", 0.0674, 0.2134, 0.8339], ["N", 0.3855, 0.4421, 0.4537], ["N", 0.0432, 0.5475, 0.8132], ["O", 0.6083, 0.0574, 0.5292], ["N", 0.3828, 0.3984, 0.6236], ["O", 0.5131, 0.1828, 0.591], ["Ga", 0.754, 0.7869, 0.9497], ["O", 0.1691, 0.5798, 0.5315], ["O", 0.8173, 0.9498, 0.8075], ["Ga", 0.9003, 0.5551, 0.7075], ["O", 0.5332, 0.55, 0.7682], ["Ga", 0.3088, 0.2858, 0.9483], ["O", 0.5123, 0.4277, 0.8825], ["Ga", 0.901, 0.3307, 0.6402], ["Ga", 0.3668, 0.6545, 0.6558], ["Y", 0.4901, 0.7785, 0.4804], ["O", 0.3244, 0.6819, 0.7672], ["Ga", 0.5003, 0.0422, 0.5695], ["O", 0.4663, 0.9222, 0.6044], ["Ga", 0.6389, 0.0835, 0.9353], ["N", 0.3118, 0.432, 0.8116], ["N", 0.9554, 0.3514, 0.5406], ["Y", 0.0437, 0.5845, 0.6316], ["N", 0.0863, 0.299, 0.7908], ["O", 0.9907, 0.2156, 0.6171], ["Ga", 0.9695, 0.7435, 0.4697], ["N", 0.3866, 0.7939, 0.6801], ["N", 0.1254, 0.6572, 0.9662], ["N", 0.8254, 0.7041, 0.4899], ["O", 0.823, 0.9672, 0.6416], ["O", 0.5909, 0.1068, 0.4411], ["O", 0.9061, 0.7959, 0.9707]]}, "definitions": "The barrier for holes is the channel's valence edge less the insulator's, and that for electrons is the insulator's conduction edge less the channel's. By our own rule, the glass's valence edge passes over one filled level for every 20 anions, which in oxides usually puts it 0.2 to 0.7 eV under the highest, and with nitrogen can put it further. Its conduction edge passes over up to as many empty levels that are spread over fewer than ten atoms.", "run_times": ["r²SCAN and HSE06 on the channel's crystal in our DFT code (8 atoms): 279 s on 16 vCPUs (AMD EPYC).", "melt, quench and vibrations of the glass with PET-MAD, 6 runs (115 atoms): 2,278 to 2,410 s each on 4 vCPUs (AMD EPYC).", "r²SCAN relaxation of the glass in our DFT code, 6 runs (115 atoms): 124 to 442 s each on 16 vCPUs (AMD EPYC, Intel Xeon).", "levels of the glass in our DFT code, once with HSE06 and twice with dielectric-dependent PBE0, 6 runs (115 atoms): 286 to 561 s each on 16 vCPUs (AMD EPYC, Intel Xeon).", "melt and quench of the insulator on the channel with PET-MAD, 10 runs (260 atoms): 672 to 1,534 s each on 16 vCPUs (AMD EPYC, Intel Xeon).", "r²SCAN relaxation of the stack in our DFT code, 10 runs (260 atoms): 292 to 2,366 s each on 16 vCPUs (AMD EPYC, Intel Xeon)."]}